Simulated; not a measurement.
{"formula": "Ti4C", "space_group": "R-3m", "property": "electric field gradients and quadrupole couplings", "method": {"name": "r²SCAN", "program": "dft", "known_error": "In our tests on 74 crystals, none a known magnet or with a U, 83 quadrupole couplings lay typically 10% from the measured ones, but small ones can be far off, and in four salts with nearly degenerate d orbitals Fe's Mössbauer splittings were mostly 1.6 to 3 times too large."}, "notes": ["The gradients are for atoms at rest. Vzz is the tensor's principal value of largest size. A coupling is the size of eQVzz/h, for the isotope's tabulated quadrupole moment Q (Stone, IAEA, INDC(NDS)-0833, 2021). A site's number counts its element's sites in the structure's order.", "The gradients are those of the magnetic state, whose order, uneven filling of the orbitals or slight distortion can give a site a gradient or an asymmetry that the structure's symmetry forbids. Where it makes a site's atoms differ, the largest is given. An NQR line leaves out the hyperfine field of that order, which would split it."], "caution": "Some of these results are doubtful; see the notes after them.", "values": {"sites": {"Ti1": {"Vzz_1e21_V_per_m2": 0.83, "asymmetry": 0.17, "Vzz_axis": "at 46° to its shortest bond (to Ti)", "isotope": "49Ti", "quadrupole_coupling_size_MHz": 4.99, "highest_NQR_line_MHz": 1.07}, "Ti2": {"Vzz_1e21_V_per_m2": 0.5, "asymmetry": 0.03, "Vzz_axis": "along c", "isotope": "49Ti", "quadrupole_coupling_size_MHz": 2.97, "highest_NQR_line_MHz": 0.636}, "C": {"Vzz_1e21_V_per_m2": 0.3, "asymmetry": 0.09}}}, "structure": {"cell": {"a": 3.009, "c": 28.856}, "sites": [["Ti", "6c", 0, 0, 0.2057], ["Ti", "6c", 0, 0, 0.3744], ["C", "3a", 0, 0, 0]], "relaxed_in": "r²SCAN", "starting_structure": "a calculated one from the Alexandria database"}, "ground_state": {"method": "r²SCAN", "program": "dft", "energy_above_hull_meV_per_atom": 80, "magnetic_order": "antiferromagnetic"}, "notes_on_the_results": {"notes": ["At C, a coarser mesh of k-points may change the gradient by up to a quarter, or by 0.04 × 10²¹ V/m² where it is small.", "The remaining notes are on the crystal's structure and ground state.", "The crystal's relaxation began in space group C2/m with 5 atoms in the primitive cell, and ended within 0.03 Å of the higher symmetry of space group R-3m.", "DFT often gives a metal weak moments that the real one lacks, so this one's may not be real.", "In its magnetic order, a distortion strains the crystal by up to 0.3%, which is averaged out in the structure that is given."]}, "run_times": {"this_property": ["r²SCAN single point with electric field gradients, 2 runs (10 atoms, spin-polarised): 89 s (1,296 k-points) and 3.5 min (2,646 k-points) on 16 vCPUs (AMD EPYC)."]}}